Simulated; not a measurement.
{"formula": "TaNb3Te8", "space_group": "P-6m2", "property": "a calculation that gave no result", "of": {"calculation": "magnetocrystalline anisotropy", "settings": {"functional": "r2SCAN", "self-consistent": false}}, "method": {"name": "magnetocrystalline anisotropy, for the crystal as relaxed in r²SCAN+rVV10", "program": "dft"}, "notes": ["The remaining notes are on the crystal's structure and ground state.", "r²SCAN+rVV10 can give a metal moments that are too large, or that the real one lacks, and can choose the wrong order."], "caution": "The crystal's structure or ground state is in some doubt; see the notes after the results.", "structure": {"cell": {"a": 3.703, "c": 27.785}, "sites": [["Ta", "1a", 0, 0, 0], ["Nb", "1d", "1/3", "2/3", 0.5], ["Nb", "2h", "1/3", "2/3", 0.2514], ["Te", "2g", 0, 0, 0.4345], ["Te", "2h", "1/3", "2/3", 0.0652], ["Te", "2i", "2/3", "1/3", 0.1855], ["Te", "2i", "2/3", "1/3", 0.3165]], "relaxed_in": "r²SCAN+rVV10", "starting_structure": "a calculated one, made by putting other elements into a structure from the Materials Project or the Crystallography Open Database and relaxing it with the learned potential PET-OMat"}, "ground_state": {"method": "r²SCAN+rVV10", "program": "dft", "energy_above_hull_meV_per_atom": 11, "magnetic_order": "ferrimagnetic", "kind_of_order_is_decided_in_this_method": false}, "notes_on_the_results": {"notes": ["The anisotropy is not settled, since the spins' response to spin–orbit coupling could not be solved.", "The remaining notes are on the crystal's structure and ground state.", "The magnetic order is undecided, since the lowest states are too close to rank with confidence.", "A further run with spin–orbit coupling ended with markedly other moments than the ground state's, which may or may not be the coupling's doing."]}, "run_times": {"this_calculation": ["r²SCAN single point with force-theorem magnetic anisotropy, stopped by an error (12 atoms, 200 k-points, spin-polarised): 1.8 min on 16 vCPUs (AMD EPYC)."]}}